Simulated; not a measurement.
{"formula": "HgCdO2", "space_group": "C2/m", "property": "orbital make-up of the electronic states", "method": {"name": "r²SCAN, with Löwdin's projections of the states", "program": "our DFT code", "known_error": "In our tests on 61 crystals, our DFT code and VASP agreed within 0.05 eV on a centre and 1 point on a share nine times in ten, but another choice of orbitals often changes a share by 10 to 60% of itself, and typically moves a centre by 0.1 eV, or by 0.3 for an early metal's d and 0.7 for a metal's p."}, "notes": ["Our DFT code projects the states on free atoms' orbitals, made orthogonal by Löwdin's method, and our own script averages over energy, so counts and shares are approximate.", "A shell's centre is the mean energy of the middle 80% of its filled states, over all its element's atoms, and its marks are the means around their 10% and 90% points. Its count includes its share of the bonds, so a formally empty shell has one too.", "What a shell has below the lowest energy that is counted, as in the 2s bands of N, O and F, is left out, so its count can be short.", "In our tests against measurement (in arXiv:1505.05245 and arXiv:2007.11150), r²SCAN put the d states of Zn and Cd 1.6 to 3.2 eV too high.", "Energies are from the valence-band top, and states are counted down to −12 eV, or −17 for Hg 5d and Cd 4d. A shell may have gaps between its marks, so its centre is a mean and needn't be a level. Weight in a distant band can pull a mark far out, and the centre too.", "The shares of the highest filled and the lowest empty state are means over any states that are degenerate with them. Those within 0.3 eV can differ, since a flatter band nearby can outweigh that state.", "These states are calculated without spin–orbit coupling, which would split Hg 5d.", "The remaining notes are on the crystal's structure and ground state.", "The gap of an oxide of Zn, Cd, In or tetravalent Sn in r²SCAN is often half the real one."], "caution": "Some of these results are doubtful; see the notes after them.", "values": {"filled_shells": {"Hg 5d": {"electrons_per_atom": 9.6, "centre_eV": -6.65, "lower_mark_eV": -7.5, "upper_mark_eV": -5.1}, "Cd 4d": {"electrons_per_atom": 9.9, "centre_eV": -6.34, "lower_mark_eV": -7.1, "upper_mark_eV": -4.8}, "O 2p": {"electrons_per_atom": 5.2, "centre_eV": -2.46, "lower_mark_eV": -6.6, "upper_mark_eV": -0.6}}, "shares_within_0.3_eV_of_the_valence_band_top_percent": {"O 2p": 84, "Cd 4d": 9, "Hg 5d": 5, "the rest": 2}, "shares_within_0.3_eV_of_the_conduction_band_bottom_percent": {"O 2p": 20, "Hg 5d": 14, "Cd 4d": 1, "the rest": 66}, "shares_of_the_highest_filled_state_percent": {"O 2p": 85, "Cd 4d": 9, "Hg 5d": 5, "the rest": 1}, "shares_of_the_lowest_empty_state_percent": {"O 2p": 17, "Hg 5d": 14, "Cd 4d": 1, "the rest": 68}}, "structure": {"cell": {"a": 6.043, "b": 3.476, "c": 6.297, "beta": 101.27}, "sites": [["Hg", "2a", 0, 0, 0], ["Cd", "2d", 0, 0.5, 0.5], ["O", "4i", 0.129, 0, 0.3139]], "relaxed_in": "r²SCAN", "starting_structure": "a calculated one from the Materials Project"}, "ground_state": {"method": "r²SCAN", "program": "our DFT code", "energy_above_hull_meV_per_atom": 0, "magnetic_order": "none"}, "notes_on_the_results": {"notes": ["The rest of the states lies in shells that aren't named, such as most elements' outer s, or in no orbital, as between the atoms. At the conduction-band bottom it is so large that the named shells are a poor description. Most metals' empty p shells aren't projected on, so their neighbours' counts and shares take in part of that weight."]}, "run_times": {"this_property": ["Our DFT code, r²SCAN single point with density of states (4 atoms, 500 k-points, 3,249-point k-mesh for the density of states): 11 s on 16 vCPUs (AMD EPYC)."]}}